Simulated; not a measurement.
{"property": "XPS core-level shifts at a defect", "host": "β-Ga₂O₃", "formula": "Ga2O3", "space_group": "C2/m", "defect": "Ca on a site of Ga next to Ge on a site of Ga", "symbol": "Ca_Ga–Ge_Ga(0)", "charge": 0, "series": ["Core-level shifts of Ca in β-Ga₂O₃", "Core-level shifts of Ge in β-Ga₂O₃", "Core-level shifts of the host's atoms around a guest on a site of Ga next to Ge on a site of Ga in β-Ga₂O₃"], "method": "Every value is calculated by DFT, and not measured, in the plane-wave PAW program VASP 6.6.1. The cell has 170 sites, on a lattice from r²SCAN in our DFT code, with one mean-value k-point, a cutoff of 410 eV, a finer grid for the density than usual and the PAW files Ca_sv, Ga_d_GW, Ge_d_GW and O. The start is the lowest state of this charge in an earlier search of many sites, shapes and spins, in r²SCAN and HSE06. Its relaxation is in the meta-GGA r²SCAN, as a closed shell. That state's bonds, charges and core levels are used to choose at most three atoms, within 5.5 Å of the defect. On that structure, r²SCAN, the screened hybrid HSE06 and the GGA PBEsol give each one's binding energy as the difference of two total energies (ΔSCF), without and with a whole core hole. Its electron leaves the cell, the valence electrons relax, and the atoms and the other core electrons are held. The hole has no spin, and there is no spin–orbit coupling. Such an energy holds a constant of the PAW file, so only its shift is given, from a reference in the same supercell. Our own code aligns each cell with the perfect one by its far atoms' core levels, and takes out the potential of a charged defect's images, as Kumagai and Oba's point charges (Phys. Rev. B 89, 195205) in the crystal's calculated static permittivity. Bader charges are from critic2, with the smooth valence density summed in the whole density's basins, so they can differ from all-electron ones. The warm-ups start from neutral atoms' density, which in a charged cell draws a harmless warning from VASP's mixer (BRMIX).", "definitions": "A positive shift is to a higher binding energy. It's that between two peaks of one sample, with one Fermi level, in the limit of few defects. A defect that moves the Fermi level also moves all the peaks together, which isn't counted. A charged defect's own potential is counted, with no screening by free carriers or by a nearby defect of the other sign. The initial-state part is from the Kohn–Sham core level in the ground state, and the screening part is the rest, which is negative where the electrons screen the hole better than at the reference. The final state is the one that an SCF with a closed shell reached, and there are no satellites, widths or intensities. Few atoms lie beside a dilute defect, so a shift doesn't show that its peak could be seen. A small v is a vacancy.", "lab_check": "This method missed its lab check, whose mark was a mean miss of 25%. On 36 shifts of a host's atom with one or two known bonds changed, r²SCAN's mean miss was 0.63 eV, or 56% of the measured shifts' mean size (59% in HSE06 and 52% in PBEsol). Of the 34 that were measured at 0.3 eV or more, it gave 33 the right sign and 1 almost no shift, but it gave the smaller shift of Si–H in silicon the wrong sign. All are lines of O, C, Si, Ge or As, so no metal's line was checked, and none was measured at a lone defect in a bulk crystal. They are of the same bond at a surface, at an interface or in a film, where its strain, screening and charge differ. Our shift was too large in 13 of the 14 where our defect was charged (mostly O–H), and too small in 15 of the 22 where it was neutral. On 6 shifts between two forms of a guest, mostly in heavily doped or implanted samples, r²SCAN's mean miss was 2.55 eV (89%), with every sign right. Most of that miss is from two shifts in SiO₂ between forms of opposite charge, which it made about 2.5 times too large.", "known_error": "In our tests in r²SCAN, a cell about twice as large moved 35 shifts at 16 charged defects by a mean 0.02 eV (1.5% of their mean size) and at most 0.08, and 12 shifts at 6 neutral ones by a mean 0.04 eV (6%) and at most 0.15, at a deep defect in silicon. A cutoff of 600 eV with harder PAW files for the light elements moved 20 shifts by a mean 0.01 eV (0.7%). Like atoms' core levels in the perfect cells differ by up to 0.04 eV, and mostly by under 0.01, so a shift of under 0.1 eV means little. Searching 61 defects again, with three times the random moves, found a lower state at 7 of their 183 stable charges (4%).", "lines": [{"line": "Ca 2p", "atom": "Ca1", "which": "the defect's own Ca", "neighbours_in_r²SCAN": "6 O at 2.20 to 2.31 Å", "Bader_charge_in_r²SCAN_e": 1.56, "against": "the line of Ca_Ga(-1) in the same crystal", "shift_eV": {"r²SCAN": 0.48, "HSE06": 0.48, "PBEsol": 0.47}, "agreement_between_methods": "The three methods agree on the sign. They span 0.01 eV, or 2% of their mean size.", "parts_in_r²SCAN_eV": {"initial_state": 0.47, "screening": 0.01}, "alignment_and_images_included_in_r²SCAN_eV": 0.29, "reference_sites_in_r²SCAN": [{"neighbours": "6 O at 2.16 to 2.32 Å", "Bader_charge_e": 1.55}]}, {"line": "Ge 2p", "atom": "Ge2", "which": "the defect's own Ge", "neighbours_in_r²SCAN": "4 O at 1.73 to 1.78 Å", "Bader_charge_in_r²SCAN_e": 2.45, "against": "the line of Ge_Ga(+1) in the same crystal", "shift_eV": {"r²SCAN": -0.42, "HSE06": -0.43, "PBEsol": -0.41}, "agreement_between_methods": "The three methods agree on the sign. They span 0.02 eV, or 5% of their mean size.", "parts_in_r²SCAN_eV": {"initial_state": -0.44, "screening": 0.02}, "alignment_and_images_included_in_r²SCAN_eV": -0.28, "reference_sites_in_r²SCAN": [{"neighbours": "4 O at 1.76 to 1.78 Å", "Bader_charge_e": 2.44}]}, {"line": "O 1s", "atom": "O3", "which": "the O whose bonds the defect changes most, or one of several such, which is on or near a site of its own, 1.7 Å from the nearest part of the defect", "neighbours_in_r²SCAN": "1 Ge at 1.73 Å, 1 Ga at 1.84 Å and 1 Ca at 2.21 Å", "Bader_charge_in_r²SCAN_e": -1.32, "against": "the line of O on the same kind of site in the perfect crystal", "shift_eV": {"r²SCAN": 0.3, "HSE06": 0.31, "PBEsol": 0.26}, "shift_from_the_mean_line_of_all_its_sites_eV": {"r²SCAN": 0.42, "HSE06": 0.44, "PBEsol": 0.37}, "agreement_between_methods": "The three methods agree on the sign. They span 0.05 eV, or 17% of their mean size.", "parts_in_r²SCAN_eV": {"initial_state": 0.11, "screening": 0.19}, "alignment_and_images_included_in_r²SCAN_eV": 0.0, "reference_sites_in_r²SCAN": [{"share": 0.33, "neighbours": "4 Ga at 1.87 to 2.08 Å", "Bader_charge_e": -1.31, "shift_from_the_mean_eV": 0.1}, {"is_this_atom's": true, "share": 0.33, "neighbours": "3 Ga at 1.84 to 1.94 Å", "Bader_charge_e": -1.3, "shift_from_the_mean_eV": 0.12}, {"share": 0.33, "neighbours": "3 Ga at 1.84 to 1.94 Å", "Bader_charge_e": -1.3, "shift_from_the_mean_eV": -0.22}]}], "structure_in_r²SCAN": {"shape": "One Ca lies on a 6-fold site of Ga, with 6 O at 2.20 to 2.31 Å. One Ge lies on a 4-fold site of Ga, with 4 O at 1.73 to 1.78 Å. Those two atoms are 3.44 Å apart. The site of Ga that holds Ca is of kind 2 of 2, which has 6 O at 1.94 to 2.07 Å in the perfect crystal. The site of Ga that holds Ge is of kind 1 of 2, which has 4 O at 1.84 to 1.87 Å in the perfect crystal.", "largest_force_eV_per_Å": 0.03, "triplet_above_the_closed_shell_at_this_structure_and_k_point_eV": 3.59, "nearest_and_most_shifted_atoms": {"columns": "atom, x, y and z (Å from the defect's middle), Bader charge (e), and initial-state shift (eV; Ca 2p, Ga 2p, Ge 2p and O 1s) from its own site in the perfect crystal, or for one of the defect's own atoms from its reference", "rows": ["Ca1 1.505 0.783 0.293 +1.56 +0.47", "Ge2 -1.505 -0.783 -0.293 +2.45 -0.44", "O3 -0.674 0.714 -0.045 -1.32 +0.11", "O4 -1.916 -0.782 -2.007 -1.29 +0.77", "O5 -0.482 -2.205 0.000 -1.29 +0.73", "O6 -2.723 -0.786 1.008 -1.30 +0.57", "O7 1.999 2.557 -0.905 -1.32 -0.83", "O8 1.985 -1.002 -0.898 -1.32 -0.79", "O9 3.578 0.772 1.184 -1.33 -0.61", "O10 1.377 2.470 1.851 -1.32 -0.55", "O11 1.378 -0.925 1.843 -1.32 -0.49", "Ga12 -1.422 -3.810 -0.256 +1.91 +0.27", "Ga13 1.518 3.859 0.381 +2.00 -0.25", "Ga14 1.560 -2.301 0.393 +2.00 -0.07", "Ga15 -1.510 2.335 -0.281 +1.92 +0.15", "O16 -4.240 -2.256 -0.784 -1.30 +0.09"]}, "references": {"Ca_Ga(-1)": "One Ca lies on a 6-fold site of Ga, with 6 O at 2.16 to 2.32 Å. The site of Ga that holds Ca is of kind 2 of 2, which has 6 O at 1.94 to 2.07 Å in the perfect crystal.", "Ge_Ga(+1)": "One Ge lies on a 4-fold site of Ga, with 4 O at 1.76 to 1.78 Å. The site of Ga that holds Ge is of kind 1 of 2, which has 4 O at 1.84 to 1.87 Å in the perfect crystal."}, "primitive_cell_Å": ["0.0000 3.0398 0.0000", "-1.3888 0.0000 5.6410", "6.1283 -1.5199 0.0022"], "supercell_matrix": [[-2, -2, -1], [-4, 1, 0], [1, -1, -2]], "nearest_image_Å": 12.6}, "run_times": ["r²SCAN relaxation in VASP, with core levels and a triplet's single point, 3 runs (170 atoms): 1,240 to 2,406 s each on 16 vCPUs (AMD EPYC, Intel Xeon).", "r²SCAN relaxation of the perfect cell in VASP, with core levels (170 atoms): 1,010 s on 16 vCPUs (AMD EPYC).", "r²SCAN single point in VASP, and its Bader charges in critic2, 4 runs (170 atoms): 433 to 747 s each on 16 vCPUs (AMD EPYC).", "r²SCAN single points without a core hole and with each, in VASP, from a semilocal warm-up, 4 runs (170 atoms): 704 to 1,488 s each on 16 vCPUs (AMD EPYC).", "HSE06 single point without a core hole, in VASP, from a semilocal warm-up, 4 runs (170 atoms): 2,408 to 3,092 s each on 16 vCPUs (AMD EPYC).", "HSE06 single point with a core hole, in VASP, from a semilocal warm-up, 8 runs (170 atoms): 1,899 to 3,706 s each on 16 vCPUs (AMD EPYC, Intel Xeon).", "PBEsol single points without a core hole and with each, in VASP, from a semilocal warm-up, 4 runs (170 atoms): 600 to 1,663 s each on 16 vCPUs (AMD EPYC, Intel Xeon).", "PBEsol single point without a core hole, in VASP, from a semilocal warm-up (170 atoms): 371 s on 16 vCPUs (AMD EPYC)."]}